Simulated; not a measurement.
{"formula": "ScRu2Sn", "space_group": "P4/mmm", "property": "Mössbauer parameters", "of": {"nucleus": "119Sn"}, "method": {"name": "r²SCAN", "program": "dft", "known_error": "In our tests its isomer shifts missed 27 measured ones by 0.12 mm/s on average, and its splittings were typically a quarter off, and too large for tin(II)."}, "notes": ["The parameters are for atoms at rest. Velocities are for the γ ray of 23.87 keV. The splitting has the sign of eQVzz, for the excited level's tabulated quadrupole moment Q of −132 mb (Stone, IAEA, INDC(NDS)-0833, 2021).", "The isomer shift is against CaSnO₃ or SnO₂, from the density at the nucleus by a straight line that is fitted to the measured shifts of 27 sites. How well it ranks similar crystals hasn't been tested.", "Spin–orbit coupling is left out, which can move the gradients at and beside Sn. In our tests it moved some heavy elements' by next to nothing, and Bi's in Bi₂Se₃ by over half."], "values": {"sites": {"Sn": {"isomer_shift_mm_per_s": 1.24, "quadrupole_splitting_mm_per_s": -0.82, "Vzz_1e21_V_per_m2": 9.86, "asymmetry": 0, "Vzz_axis": "along c"}}}, "structure": {"cell": {"a": 4.465, "c": 3.245}, "sites": [["Sc", "1a", 0, 0, 0], ["Ru", "2e", 0, 0.5, 0.5], ["Sn", "1c", 0.5, 0.5, 0]], "relaxed_in": "r²SCAN", "starting_structure": "a calculated one from the Open Quantum Materials Database"}, "ground_state": {"method": "r²SCAN", "program": "dft", "energy_above_hull_meV_per_atom": 0, "magnetic_order": "none"}, "notes_on_the_results": {"notes": ["By Löwdin's projections, Sn's valence shell holds 1.21 s and 2.82 p electrons, of which the p orbital along the axis of Vzz holds 0.83 electrons, and the two across it 1.00 each on average. These counts move charge from anions to cations, so they compare only between sites with like neighbours, and to about 0.03 electron. In our tests an imbalance of under 0.2 electron followed the gradient poorly. In a few test crystals an s electron was worth about +3.6 mm/s of shift, and a p electron −0.4."]}, "run_times": {"this_property": ["r²SCAN single point with electric field gradients (4 atoms, 15,876 k-points): 15 s on 16 vCPUs (AMD EPYC).", "r²SCAN single point with electric field gradients (4 atoms, 5,746 k-points): 24 s on 4 vCPUs (AMD EPYC).", "r²SCAN single point (4 atoms, 3,240 k-points): 21 s on 4 vCPUs (AMD EPYC).", "Together these used 7.0 vCPU-minutes."]}}